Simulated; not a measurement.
{"formula": "Ni4IrCu3", "space_group": "P2/c", "property": "Mössbauer parameters", "of": {"nucleus": "193Ir"}, "method": {"name": "r²SCAN", "program": "dft", "known_error": "These runs use the DFT code's usual PAW data, as the ground state did."}, "notes": ["The hyperfine field rests on the calculated magnetic order, leaves out its orbital and dipolar parts, which can be as large, and isn't given as a value. It has hardly been tested at this nucleus, and may be several times off.", "Spin–orbit coupling is left out, which can move the gradients at and beside Ir. In our tests it moved some heavy elements' by next to nothing, and Bi's in Bi₂Se₃ by over half.", "The gradients are those of the magnetic state, whose order, uneven filling of the orbitals or slight distortion can give a site a gradient or an asymmetry that the structure's symmetry forbids.", "The remaining notes are on the crystal's structure and ground state.", "r²SCAN can give a metal moments that are too large, or that the real one lacks, and can choose the wrong order."], "structure": {"cell": {"a": 4.375, "b": 5.063, "c": 8.383, "beta": 100.18}, "sites": [["Ni", "2e", 0, 0.1303, 0.25], ["Ni", "2f", 0.5, 0.8803, 0.25], ["Ni", "4g", 0.2497, 0.118, 0.9969], ["Ir", "2e", 0, 0.6359, 0.25], ["Cu", "2f", 0.5, 0.3676, 0.25], ["Cu", "4g", 0.2542, 0.3728, 0.4996]], "relaxed_in": "r²SCAN", "starting_structure": "a calculated one from the Alexandria database"}, "values": {"sites": {"Ir": {"isomer_shift_mm_per_s": 0.79, "quadrupole_splitting_mm_per_s": -0.09, "Vzz_1e21_V_per_m2": -0.52, "asymmetry": 0.71, "Vzz_axis": "at 35° to its shortest bond (to Ni)", "contact_hyperfine_field_T": null}}}, "ground_state": {"method": "r²SCAN", "program": "dft", "energy_above_hull_meV_per_atom": 69, "magnetic_order": "ferromagnetic"}, "notes_on_the_results": {"notes": ["The parameters are for atoms at rest. Velocities are for the γ ray of 73 keV. The splitting has the sign of eQVzz, for the ground level's tabulated quadrupole moment Q of +751 mb (Stone, IAEA, INDC(NDS)-0833, 2021).", "At Ir, a coarser mesh of k-points changes the quadrupole splitting by 0.02 mm/s.", "At Ir the calculation gives a contact hyperfine field of −27.6 T, counted as positive along the crystal's net spin moment.", "By Löwdin's projections in the DFT code, Ir's d orbitals hold 8.21 electrons, and dxy + dx²−y² − (dxz + dyz)/2 − dz² is −0.01, with z along the axis of Vzz. These counts move charge from anions to cations, so they compare only between sites with like neighbours, and to about 0.03 electron. A positive imbalance makes Vzz more positive, but uneven p orbitals, which aren't counted, often outweigh it.", "The isomer shift is against Ir metal, from the density at the nucleus by a straight line that is fitted to the measured shifts of 7 sites. So few sites make the known error itself unsure, and five of them are complex ions, which we calculated in salts of our own choice."]}, "run_times": {"this_property": ["r²SCAN single point with electric field gradients (16 atoms, 1,056 k-points, spin-polarised): 4.7 min on 16 vCPUs (Intel Xeon).", "r²SCAN single point with electric field gradients on a coarser k-mesh as a check (16 atoms, 504 k-points, spin-polarised): 2.6 min on 16 vCPUs (Intel Xeon).", "r²SCAN single point (16 atoms, 528 k-points, spin-polarised): 3.5 min on 16 vCPUs (Intel Xeon).", "Together these used 2.9 vCPU-hours."]}}